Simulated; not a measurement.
{"formula": "Sr2Au3ZnSn4", "space_group": "P-4m2", "property": "orbital make-up of the electronic states", "method": {"name": "r²SCAN, with Löwdin's projections of the states", "program": "our DFT code", "known_error": "In our tests on 61 crystals, our DFT code and VASP agreed within 0.05 eV on a centre and 1 point on a share nine times in ten, but another choice of orbitals often changes a share by 10 to 60% of itself, and typically moves a centre by 0.1 eV, or by 0.3 for an early metal's d and 0.7 for a metal's p."}, "notes": ["Our DFT code projects the states on free atoms' orbitals, made orthogonal by Löwdin's method, and our own script averages over energy, so counts and shares are approximate.", "A shell's centre is the mean energy of the middle 80% of its filled states, over all its element's atoms, and its marks are the means around their 10% and 90% points. Its count includes its share of the bonds, so a formally empty shell has one too.", "In our tests against measurement (in arXiv:1505.05245 and arXiv:2007.11150), r²SCAN put the d states of Zn and Cd 1.6 to 3.2 eV too high.", "Energies are from the Fermi level, and states are counted down to −12 eV, or −17 for Zn 3d, Sn 5s and Sn 5p. A shell may have gaps between its marks, so its centre is a mean and needn't be a level. Weight in a distant band can pull a mark far out, and the centre too.", "Densities of states are of both spins, and are converged to about 5%, except beside narrow peaks and in dips. Those at the Fermi level are averaged over about 0.1 eV, so beside a steep edge they take in its tail.", "The rest of the states lies in shells that aren't named, such as most elements' outer s, or in no orbital, as between the atoms. Most metals' empty p shells aren't projected on, so their neighbours' counts and shares take in part of that weight.", "The empty d shell of Sr is projected on for the shares, and not for the counts.", "The d shell of Sr is wide enough to take in part of the neighbours' states, so its weight at the Fermi level can be too high.", "These states are calculated without spin–orbit coupling, which would split Au 5d and Sn 5p."], "structure": {"cell": {"a": 4.607, "c": 11.694}, "sites": [["Sr", "2g", 0, 0.5, 0.243], ["Au", "1a", 0, 0, 0], ["Au", "2g", 0, 0.5, 0.6407], ["Zn", "1b", 0.5, 0.5, 0], ["Sn", "1c", 0.5, 0.5, 0.5], ["Sn", "1d", 0, 0, 0.5], ["Sn", "2g", 0, 0.5, 0.8698]], "relaxed_in": "r²SCAN", "starting_structure": "a calculated one from the Alexandria database"}, "values": {"filled_shells": {"Au 5d": {"electrons_per_atom": 9.7, "centre_eV": -5.05, "lower_mark_eV": -5.9, "upper_mark_eV": -3.7}, "Zn 3d": {"electrons_per_atom": 10.0, "centre_eV": -7.57, "lower_mark_eV": -7.9, "upper_mark_eV": -7.4}, "Sn 5s": {"electrons_per_atom": 1.6, "centre_eV": -7.46, "lower_mark_eV": -9.8, "upper_mark_eV": -2.3}, "Sn 5p": {"electrons_per_atom": 3.3, "centre_eV": -2.95, "lower_mark_eV": -6.5, "upper_mark_eV": -0.6}}, "states_at_the_fermi_level_per_eV_per_atom": 0.33, "mean_states_per_eV_per_atom_in_ranges_from_the_fermi_level": {"−1.5 to 0 eV": 0.44, "−0.3 to 0 eV": 0.31, "0 to 0.3 eV": 0.35, "0 to 1.5 eV": 0.26}, "shares_at_the_fermi_level_percent": {"Sn 5p": 54, "Sr 4d": 16, "Au 5d": 9, "Sn 5s": 7, "the rest": 15}, "states_at_the_fermi_level_per_eV_per_atom_of_its_element": {"Sr 4d": 0.26, "Au 5d": 0.094, "Zn 3d": 0.01, "Sn 5s": 0.056, "Sn 5p": 0.44}}, "ground_state": {"method": "r²SCAN", "program": "our DFT code", "energy_above_hull_meV_per_atom": 0, "magnetic_order": "none"}, "notes_on_the_results": {"notes": ["Within 1.5 eV of the Fermi level the density of states, per eV and atom and averaged over about 0.1 eV, is highest (0.55) at −1.30 eV. Within 1.5 eV of the Fermi level it is lowest (0.13) at +1.05 eV."]}, "run_times": {"this_property": ["Our DFT code, r²SCAN single point with density of states, 2 runs (10 atoms, 192 k-points, 1,176-point k-mesh for the density of states): 37 to 39 s each on 16 vCPUs (AMD EPYC).", "Of these, the runs added for the analysis of the shells (methods run: r²SCAN) used 9.9 vCPU-minutes.", "Of these, the runs added for the analysis of the Fermi level (methods run: r²SCAN) used 10 vCPU-minutes.", "A calculation may also rest on runs that weren't added for it."]}}